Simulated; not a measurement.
{"formula": "BaMgAg2", "space_group": "R3m", "property": "optical response and colour of a metal", "method": {"name": "r²SCAN", "program": "dft", "known_error": "In our tests on 21 metals, its reflectance near 633 nm missed the measured one by 4 percentage points in the median, but by 19 to 28 in copper, TiN and AuAl₂, and in an earlier test by 38 in VN."}, "notes": ["The spectrum is that of independent particles, without local fields or spin–orbit coupling. The free electrons' damping isn't calculated, but taken as 0.1 eV. The transitions between bands are smeared by 0.1 eV, and their lifetimes, which would smooth peaks and dips, are left out.", "A reflectance is a flat surface's at normal incidence, and the colour is that of its mirror reflection in daylight. They and ε are means over polarisations. The film is free-standing and has that mean ε, and the sunlight is AM1.5G. The sphere is far smaller than the wavelength, and a value for a range is a mean over photon energy.", "r²SCAN puts the filled d bands of Ag too high, so any transitions from them begin too low, in a true metal by some tenths of an eV.", "The lowest plasmon is taken as the first energy at which ε₁ rises through zero with an ε₂ under 2, or under 5 if that zero is sharp. The strongest peak of energy loss can lie far higher."], "caution": "The crystal's structure or ground state is in some doubt; see the notes after the results.", "structure": {"cell": {"a": 4.787, "c": 17.604}, "sites": [["Ba", "3a", 0, 0, 0], ["Mg", "3a", 0, 0, 0.1936], ["Ag", "3a", 0, 0, 0.5063], ["Ag", "3a", 0, 0, 0.8052]], "relaxed_in": "r²SCAN", "starting_structure": "a calculated one from the Alexandria database"}, "values": {"unscreened_plasma_energy_of_free_electrons_eV": 4.51, "least_unscreened_plasma_energy_over_polarisations_eV": 2.72, "polarisation_of_plasmon_and_onset": "across c", "lowest_plasmon_eV": 7.42, "interband_onset_eV": null, "reflectance_percent": {"450 nm": 61, "550 nm": 65, "633 nm": 70, "650 nm": 70}, "permittivity_at_633_nm": {"ε1": -9.7, "ε2": 7.7}, "interband_ε2": {"0.5 eV": 55, "0.75 eV": 53, "1 eV": 28, "1.25 eV": 18, "1.5 eV": 14, "2 eV": 7.0, "3 eV": 4.4, "5 eV": 3.9}, "plasmonic_quality_−ε1/ε2_at_633_nm": 1.3, "colour_CIELAB": {"L*": 85, "a*": 2, "b*": 4, "C*": 4}, "sunlight_absorbed_by_an_opaque_piece_percent": 32, "daylight_through_a_10_nm_film_percent": 50, "width_of_hyperbolic_range_eV": 0.0, "absorption_of_a_small_sphere_in_water_um2_per_um3": {"400 to 700 nm": 45, "700 to 1350 nm": 5.4}, "mean_interband_ε2_from_800_to_2500_nm": 33}, "ground_state": {"method": "r²SCAN", "program": "dft", "energy_above_hull_meV_per_atom": 87, "magnetic_order": "none"}, "notes_on_the_results": {"notes": ["The free electrons' plasma energy is 4.51 eV (5.2 across c and 2.7 along c). The plasmon is given for light polarised across c, where the crystal conducts best. That polarisation's ε₁ first rises through zero at 4.27 eV, but with an ε₂ of 3.0 that is too damped to count as a plasmon. With such a loss a zero counts only if its width is under a fifth of its energy, and this one's width is 2.80 eV. The lowest zero that is sharp, or has little loss, is the plasmon at 7.42 eV. By axis, the lowest plasmons are: 7.42 eV (a zero at 4.27 eV is too damped) across c and none under 8 eV (a zero at 0.39 eV is too damped) along c.", "Up to 8 eV, the mean ε₂ of the transitions between bands has local peaks of 58 at 0.6 eV and 3.9 at 5.0 eV. For light polarised across c, the ε₂ of the transitions between bands is already over 1 at 0.3 eV, the lowest energy that is looked at, so no onset is given. A clear window, in which it stays under 1 just above the plasmon, is looked for only where the plasmon lies under 5 eV.", "At 633 nm, by axis, ε is −13 + 6.5i across c and −2.1 + 10i along c. Depending on the polarisation, it reflects 81% across c and 47% along c, a contrast of 33 points by the unrounded values.", "Between 0.5 and 5 eV, a small sphere of it in water absorbs with its most prominent peak at 3.01 eV, where its cross-section for each volume is 115 μm² per μm³ and ε is −3.3 + 2.0i for the polarisation that absorbs most. The sphere's plasmon needs ε₁ near −3.5 and a small ε₂.", "From 2.29 eV to 2.96 eV, ε₁ is negative for one polarisation and positive for another, and that is the widest of several such stretches. But to count as hyperbolic it has to be larger in size than ε₂ in both, and no such range is 0.05 eV wide. Within that stretch it comes nearest at 2.84 eV, where ε is −4.5 + 2.3i across c and 0.44 + 8.6i along c.", "The remaining notes are on the crystal's structure and ground state.", "The crystal's relaxation began in space group Cm with 4 atoms in the primitive cell, and ended within 0.03 Å of the higher symmetry of space group R3m.", "Another structure of this formula, one from Alexandria in space group R-3m, lies 82 meV per atom below the crystal."]}, "run_times": {"this_property": ["r²SCAN single point with independent-particle optics (4 atoms, 540 k-points, 68 bands, k·p interpolation between the k-points): 96 s on 4 vCPUs (Intel Xeon)."]}}